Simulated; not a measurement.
{"formula": "BiAuS2", "space_group": "P1", "property": "relaxed structure and formation energy", "method": {"name": "r²SCAN+rVV10", "program": "dft"}, "notes": ["A learned potential took the relaxation's first steps, and DFT finished it. No distortion of lower symmetry was looked for, except any that an order of spins or orbitals brings, so the crystal may be unstable against one.", "The values with spin–orbit coupling rest on a further run, with no atom moved. All the others leave it out. In our tests on four compounds of Pb, formation energies lay 0.12 eV per atom below measured enthalpies on average without the coupling, and 0.03 below with it.", "The hull is built from a list of measured and predicted phases of these elements, in the same method. Most of those were relaxed by a learned potential and then loosely by DFT, which in a few left the potential's cell as it was.", "In our tests the cohesive energies of 22 transition metals missed by 0.4 eV per atom on average, and a compound carries its elements' errors in proportion.", "Without spin–orbit coupling, which lowers free atoms of Tl, Pb, Bi and Po, the cohesive energy is too high.", "A label such as Bi1 counts that element's sites, in the structure's order.", "The formation energy is relative to rhombohedral Bi, fcc Au and orthorhombic S₈.", "Without spin–orbit coupling, the gap in r²SCAN+rVV10 of a compound of Pb, Bi or Po can be far wider than the real one, as it is in PbTe and Bi₂Te₃.", "With spin–orbit coupling a gap in r²SCAN+rVV10 is usually too narrow, so it needn't be nearer the real one than the gap without."], "structure": {"cell": {"a": 4.397, "b": 6.81, "c": 7.212, "alpha": 90.62, "beta": 102.84, "gamma": 109.17}, "sites": [["Bi", "1a", 0, 0, 0], ["Bi", "1a", 0.5052, 0.0419, 0.5118], ["Au", "1a", 0.272, 0.5197, 0.7859], ["Au", "1a", 0.5815, 0.5241, 0.4541], ["S", "1a", 0.1165, 0.2322, 0.335], ["S", "1a", 0.352, 0.8, 0.1942], ["S", "1a", 0.4972, 0.2724, 0.9032], ["S", "1a", 1.0399, 0.7636, 0.6566]], "relaxed_in": "r²SCAN+rVV10", "before_relaxation": {"source": "a calculated one from the Alexandria database", "space_group": "P1", "cell": {"a": 4.529, "b": 6.849, "c": 7.374, "alpha": 90.78, "beta": 101.91, "gamma": 107.85}, "sites": [["Bi", "1a", 0, 0, 0], ["Bi", "1a", 0.4622, 0.0166, 0.5012], ["Au", "1a", 0.2306, 0.5014, 0.766], ["Au", "1a", 0.5591, 0.5091, 0.4459], ["S", "1a", 0.1037, 0.2247, 0.3309], ["S", "1a", 0.3508, 0.7972, 0.1816], ["S", "1a", 0.4629, 0.2559, 0.8804], ["S", "1a", 0.9993, 0.748, 0.6422]]}}, "values": {"formation_energy_eV_per_atom": -0.223, "energy_above_hull_meV_per_atom": 83, "cohesive_energy_eV_per_atom": 3.35, "band_gap_eV": 1.25, "gap_is_direct": false, "least_direct_gap_eV": 1.41, "density_g_per_cm3": 7.88, "volume_Å3_per_atom": 24.75, "magnetic_order": "none", "formation_energy_with_spin_orbit_eV_per_atom": -0.15, "band_gap_with_spin_orbit_eV": 0.97, "least_direct_gap_with_spin_orbit_eV": 1.08, "dimensions_of_bonding": 3, "is_polar": true, "nearest_neighbours_Å": {"Au–S": 2.3, "Bi–S": 2.58}, "neighbours": {"Bi1": "6 S at 2.58 to 3.35 Å", "Bi2": "5 S (3 at 2.60 to 2.70 and 2 at 3.13 to 3.23 Å) and 1 Au at 3.23 Å [1 more S at 3.48 Å]", "Au1": "2 S at 2.30 and 2.32 Å (178° apart) and 1 Au at 3.00 Å [1 more S at 3.38 Å]", "Au2": "3 S (1 at 2.31, 1 at 2.32 and 1 at 2.92 Å, the nearest two 163° apart), 1 Au at 3.00 Å and 1 Bi at 3.23 Å [AuS₃, with angles of 94, 101 and 163°]", "S1": "1 Au at 2.32 Å and 3 Bi (1 at 2.60, 1 at 2.73 and 1 at 3.13 Å)", "S2": "3 Bi (1 at 2.58, 1 at 2.63 and 1 at 3.35 Å) and 1 Au at 2.92 Å", "S3": "1 Au at 2.30 Å and 3 Bi (1 at 2.60, 1 at 3.23 and 1 at 3.29 Å)", "S4": "2 Au at 2.31 and 2.32 Å (96° apart) and 2 Bi at 2.70 and 3.01 Å"}, "shortest_distances_of_other_pairs_Å": {"Bi–Bi": 3.77}, "lowest_mixture_of_other_formulas": [{"formula": "Bi2S3", "space_group": "Pnma", "share_of_atoms": 0.625, "formation_energy_eV_per_atom": -0.454, "structure_is_from": "the Materials Project"}, {"formula": "AuS", "space_group": "C2/m", "share_of_atoms": 0.25, "formation_energy_eV_per_atom": -0.089, "structure_is_from": "our own calculations"}, {"formula": "Au", "share_of_atoms": 0.125}], "energy_above_that_mixture_meV_per_atom": 83}, "notes_on_the_results": {"notes": ["Through its 6 S, Bi1 shares edges with 5 Bi, and corners with 1 Bi (Bi–S–Bi 71°) and 7 Au. Through its 5 S, Bi2 shares edges with 3 Bi, and corners with 3 Bi (Bi–S–Bi 71 to 100°) and 6 Au. Through its 2 S, Au1 shares corners with 5 Bi and 1 Au (Au–S–Au 96°). Through its 3 S, Au2 shares corners with 8 Bi and 1 Au (Au–S–Au 96°).", "Another structure of this formula, one built by analogy with a form of AgBiS₂, in space group P3_221, lies 28 meV per atom below the crystal. That structure has a formation energy of −0.251 eV per atom and 24.4 Å³ per atom, and is listed with 12 atoms in its primitive cell. On its own mesh of k-points, that structure's gap is 0.9 eV in r²SCAN+rVV10 (a full calculation, which looks between those k-points, may find it up to 1 eV narrower, or closed).", "No moments survive from a start with parallel spins.", "The band gap is indirect, from a point near k = (0.37, −0.58, 0.09) to the zone-boundary point k = (0, 0, 0.5). The least direct gap lies at a point near k = (0.03, −0.02, 0.42). Here k is in the reciprocal axes of the conventional cell."], "on_the_method": {"known_error": "On compounds with a large volume per atom in our tests, it missed measured formation enthalpies by 0.06 eV per atom and volumes by 1.7% on average. Its competing phases and elements may have used any of our builds. Put on one zero, their energies agreed within 0.13 meV per atom in nine of ten, but about one magnetic run in fifty ended in another state."}}, "run_times": {"relaxation_and_ground_state": ["The learned potential PET-MAD, first guess at the structure, which DFT may not use (8 atoms): 14 s on 4 vCPUs (AMD EPYC).", "r²SCAN+rVV10 single point, 2 runs (8 atoms): 12 s (40 k-points) and 27 s (60 k-points, spin-polarised) on 4 vCPUs (Intel Xeon).", "r²SCAN+rVV10 single point (8 atoms, 216 k-points): 18 s on 16 vCPUs (Intel Xeon).", "r²SCAN+rVV10 relaxation (8 atoms, 60 k-points, 9 steps): 15 s on 16 vCPUs (Intel Xeon).", "r²SCAN+rVV10 single point with band energies, 2 runs (8 atoms, 60 k-points): 12 s (bands at 62 k-points) and 14 s (bands at 185 k-points) on 16 vCPUs (Intel Xeon).", "r²SCAN+rVV10 single point with band energies (8 atoms, 60 k-points, bands at 30 k-points): 20 s on 4 vCPUs (Intel Xeon).", "r²SCAN+rVV10+SOC single point with band energies, 2 runs (8 atoms, 40 k-points): 15 s (bands at 15 k-points) and 18 s (with a search for the band edges over many further k-points) on 16 vCPUs (Intel Xeon).", "Together these used 29 vCPU-minutes."]}}